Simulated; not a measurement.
{"formula": "In3CrF6", "space_group": "P4/mnc", "property": "magnetic ground state among collinear orders", "method": {"name": "r²SCAN+U (U = 1 eV on Cr)", "program": "dft", "known_error": "On oxides and halides with a U in our tests, it told rightly whether a magnet has a net moment or is an antiferromagnet in 158 of 184, missed measured ordered moments by 0.3 μB on average, and gave an order to 10 of 11 that really have none. Its competing phases and elements may have used any of our builds. Put on one zero, their energies agreed within 0.13 meV per atom in nine of ten, but about one magnetic run in fifty ended in another state."}, "notes": ["The moments are spins alone, and a site's is that within a sphere whose radius is about 0.4 of its atom's shortest bond.", "In our tests on five chlorides and bromides, the gap in r²SCAN with a U was up to 1.5 eV too narrow. We have tested no fluoride, whose gap may be several eV too narrow."], "caution": "Some of these results are doubtful; see the notes after them.", "structure": {"cell": {"a": 6.192, "c": 9.081}, "sites": [["In", "2a", 0, 0, 0], ["In", "4d", 0, 0.5, 0.25], ["Cr", "2b", 0, 0, 0.5], ["F", "4e", 0, 0, 0.2884], ["F", "8h", 0.2196, 0.3673, 0]], "relaxed_in": "r²SCAN+U (U = 1 eV on Cr)", "starting_structure": "a calculated one from the Alexandria database"}, "values": {"magnetic_order": "antiferromagnetic", "kind_of_order_is_decided_in_this_method": false, "net_moment_μB_per_formula_unit": 0.0, "site_moments_μB": {"Cr": [2.42, -2.42]}, "list_of_orders": [{"order": "spins opposed in all of the Cr–Cr pairs at 6.19 Å and half at 6.31 Å", "energy_meV_per_magnetic_atom": -0.5}, {"order": "spins opposed in half of the Cr–Cr pairs at 6.19 Å and half at 6.31 Å", "energy_meV_per_magnetic_atom": -0.4}, {"order": "the ground state's order (spins opposed in none of the Cr–Cr pairs at 6.19 Å and all at 6.31 Å)", "energy_meV_per_magnetic_atom": -0.4}, {"order": "spins opposed in none of the Cr–Cr pairs at 6.19 Å and half at 6.31 Å", "energy_meV_per_magnetic_atom": -0.4}, {"order": "parallel spins", "energy_meV_per_magnetic_atom": 0}]}, "ground_state": {"method": "r²SCAN+U", "program": "dft", "energy_above_hull_meV_per_atom": 78}, "notes_on_the_results": {"notes": ["By their coarse meshes of k-points, the list's energies can be several meV off.", "The lowest orders that were compared lie within 1 meV per magnetic atom of each other, so in this method the crystal would order only below about 10 K, if at all, unless other pairs of spins couple more strongly.", "Another structure of this formula, one from Alexandria in space group R-3, lies 57 meV per atom below the crystal.", "The magnetic order is undecided, since the lowest states are too close to rank with confidence. One of them has a net moment of 3.0 μB per formula unit, and the values are for another. Spins are parallel out to 6.19 Å, and opposed in all of the Cr–Cr pairs at 6.31 Å and in none at 8.76 Å. The spins form alternating (001) layers, 4.5 Å apart. With its spins parallel, the net moment is 3.00 μB per formula unit, which counts the spin outside the spheres too.", "This is the lowest state found from six collinear starts. The list's distances and energies, per Cr, are from rougher runs with fewer k-points, on the structure relaxed from parallel spins. With the full k-points, and relaxed only where that promised a gain, this state lies 0.4 meV per Cr below parallel spins. Relaxing this order promised next to no gain, so its structure is the one to which the parallel start relaxed. The order that is lowest in the list has no final run to set against this one, so the pattern of the opposed spins is in doubt. In the rougher runs, an opposed order at −0.5 meV per Cr has a gap in r²SCAN+U that is 0.07 eV wider than parallel spins'. The list leaves out the state without moments, which lies at +3791."]}}